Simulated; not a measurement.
{"formula": "MnGaSn", "space_group": "I4/mmm", "property": "shifts of the vibrations at Γ with pressure", "method": {"name": "harmonic modes at Γ, from force constants by displacements in r²SCAN, in cells with 2% less and more volume, with the shape and atoms relaxed, in the same magnetic order", "program": "The DFT code, with our own scripts for the modes and their slopes", "known_error": "In our only test on a metal, Sb, the slope was nearly twice the measured one, while in 14 insulators without moments, half of 62 measured slopes, all under 10 cm⁻¹ per GPa, were met within 0.4."}, "notes": ["A Grüneisen parameter is −d ln ν/d ln V, and a slope is that times the frequency over the bulk modulus, both at zero pressure and 0 K.", "In our tests, two codes' Grüneisen parameters differed by up to 0.15 for lines above 170 cm⁻¹, and mostly by up to 0.4 for those from 90 to 150, and none under 90 was compared. For a line near 90 cm⁻¹ that pressure softens fast, they were −5.9 and −4.4.", "In our tests on 20 non-magnetic metals in r²SCAN, 1.5 times the k-points along each axis changed the highest line's Grüneisen parameter by 3% or less in 18, and by 10 and 14% in the other two.", "The k-points can move a metal's low modes far: in our tests a denser mesh raised one by half in one metal, and made a large imaginary one real in another.", "The values leave out spin–orbit coupling.", "The remaining notes are on the crystal's structure and ground state.", "r²SCAN puts grey tin, the reference for Sn, about 0.1 eV per atom too far below white tin, the metal (against the real difference in Mehl et al., arXiv:2010.07168). So a metal's formation energy can be about 0.1 eV too high for each Sn atom, as our fit to measured intermetallics also finds, with a wide scatter. That changes its energy above the hull only where elemental Sn is a competing phase.", "r²SCAN can give a metal moments that are too large, or that the real one lacks, and can choose the wrong order.", "r²SCAN's large moments on Mn made several metals' volumes over 5% too large in our tests."], "caution": "Some of these results are doubtful; see the notes after them.", "values": {"highest_mode_slope_cm-1_per_GPa": 5.3, "highest_mode_gruneisen_parameter": 1.64, "least_gruneisen_parameter_of_modes_from_50_cm-1": 1.3, "modes": [{"frequency_cm-1": 76, "symmetry": "Eg", "allowed_in": "Raman", "gruneisen_parameter": 1.3, "slope_cm-1_per_GPa": 1.5, "kinetic_energy_and_motion": "Sn 69%, Ga 31%"}, {"frequency_cm-1": 77, "symmetry": "Eu", "allowed_in": "infrared", "gruneisen_parameter": 4.0, "slope_cm-1_per_GPa": 4.7, "kinetic_energy_and_motion": "Ga 38%, Sn 33%, Mn 29%"}, {"frequency_cm-1": 119, "symmetry": "A1g", "allowed_in": "Raman", "gruneisen_parameter": 1.3, "slope_cm-1_per_GPa": 2.4, "kinetic_energy_and_motion": "Sn 63%, Ga 37%"}, {"frequency_cm-1": 143, "symmetry": "Eg", "allowed_in": "Raman", "gruneisen_parameter": 2.2, "slope_cm-1_per_GPa": 4.7, "kinetic_energy_and_motion": "Ga 69%, Sn 31%"}, {"frequency_cm-1": 161, "symmetry": "B2u", "allowed_in": "neither Raman nor infrared", "gruneisen_parameter": 1.5, "slope_cm-1_per_GPa": 3.6, "kinetic_energy_and_motion": "Mn 100%"}, {"frequency_cm-1": 161, "symmetry": "Eu", "allowed_in": "infrared", "gruneisen_parameter": 1.5, "slope_cm-1_per_GPa": 3.6, "kinetic_energy_and_motion": "Mn 77%"}, {"frequency_cm-1": 180, "symmetry": "A2u", "allowed_in": "infrared", "gruneisen_parameter": 1.35, "slope_cm-1_per_GPa": 3.7, "kinetic_energy_and_motion": "Ga 55%, Sn 43%"}, {"frequency_cm-1": 188, "symmetry": "A1g", "allowed_in": "Raman", "gruneisen_parameter": 1.68, "slope_cm-1_per_GPa": 4.8, "kinetic_energy_and_motion": "Ga 63%, Sn 37%"}, {"frequency_cm-1": 211, "symmetry": "Eu", "allowed_in": "infrared", "gruneisen_parameter": 1.71, "slope_cm-1_per_GPa": 5.5, "kinetic_energy_and_motion": "Mn 71%, Ga 20%"}, {"frequency_cm-1": 215, "symmetry": "A2u", "allowed_in": "infrared", "gruneisen_parameter": 1.64, "slope_cm-1_per_GPa": 5.3, "kinetic_energy_and_motion": "Mn 76%, Ga 16%"}], "bulk_modulus_GPa": 66, "percent_change_of_axes_for_1_percent_of_volume": {"a": 0.39, "c": 0.22}}, "structure": {"cell": {"a": 4.257, "c": 12.514}, "sites": [["Mn", "4c", 0, 0.5, 0], ["Ga", "4e", 0, 0, 0.1315], ["Sn", "4e", 0, 0, 0.3495]], "relaxed_in": "r²SCAN", "starting_structure": "a calculated one from the Alexandria database"}, "ground_state": {"method": "r²SCAN", "program": "dft", "energy_above_hull_meV_per_atom": 77, "magnetic_order": "antiferromagnetic", "kind_of_order_is_decided_in_this_method": false}, "notes_on_the_results": {"notes": ["If it's really a metal, free electrons largely hide the infrared lines.", "A separate calculation of its harmonic spectrum, by frozen waves, found no imaginary mode at its own wavevectors.", "The remaining notes are on the crystal's structure and ground state.", "The magnetic order is undecided, since the lowest states are too close to rank with confidence."]}, "run_times": {"this_property": ["r²SCAN relaxation in a fixed cell, 5 runs (12 atoms, 384 k-points, spin-polarised): from 12 s (2 steps) to 23 s (3 steps) on 16 vCPUs (AMD EPYC), summing to 81 s.", "r²SCAN finite-difference Γ-point phonons with their ground state, 3 runs (12 atoms, 384 k-points, spin-polarised): 11 to 13 min each on 16 vCPUs (Intel Xeon), summing to 36 min.", "Together these used 10 vCPU-hours."]}}